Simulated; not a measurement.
{"formula": "Y4GeBiTe2", "space_group": "P2/m", "property": "electric field gradients and quadrupole couplings", "method": {"name": "r²SCAN+rVV10", "program": "dft", "known_error": "In our tests on 74 crystals, 83 quadrupole couplings of various elements lay typically 10% from the measured ones, and within 25% four times in five, though small ones can be far off."}, "notes": ["The gradients are for atoms at rest. Vzz is the tensor's principal value of largest size. A coupling is the size of eQVzz/h, for the isotope's tabulated quadrupole moment Q (Stone, IAEA, INDC(NDS)-0833, 2021, and for Bi arXiv:2503.19488). A site's number counts its element's sites in the structure's order. The gradients are calculated with harder PAW data than usual, which can change the gradients at elements other than Bi by about a tenth.", "Spin–orbit coupling is left out, which can move the gradients at and beside Bi and Te. In our tests it moved some heavy elements' by next to nothing, and Bi's in Bi₂Se₃ by over half."], "caution": "Some of these results are doubtful; see the notes after them.", "values": {"sites": {"Y1": {"Vzz_1e21_V_per_m2": -1.04, "asymmetry": 0.33}, "Y2": {"Vzz_1e21_V_per_m2": 1.19, "asymmetry": 0.58}, "Ge": {"Vzz_1e21_V_per_m2": 1.06, "asymmetry": 0.28, "isotope": "73Ge", "quadrupole_coupling_size_MHz": 5.04, "highest_NQR_line_MHz": 0.834}, "Bi": {"Vzz_1e21_V_per_m2": 3.82, "asymmetry": 0.22, "Vzz_axis": "at 49° to its shortest bond (to Y)", "isotope": "209Bi", "quadrupole_coupling_size_MHz": 39.0, "highest_NQR_line_MHz": 6.48}, "Te1": {"Vzz_1e21_V_per_m2": 1.59, "asymmetry": 0.71}, "Te2": {"Vzz_1e21_V_per_m2": 3.41, "asymmetry": 0.03}}}, "structure": {"cell": {"a": 7.521, "b": 4.311, "c": 7.533, "beta": 109.34}, "sites": [["Y", "2m", 0.2326, 0, 0.7621], ["Y", "2n", 0.2256, 0.5, 0.2277], ["Ge", "1a", 0, 0, 0], ["Bi", "1f", 0, 0.5, 0.5], ["Te", "1e", 0.5, 0.5, 0], ["Te", "1g", 0.5, 0, 0.5]], "relaxed_in": "r²SCAN+rVV10", "starting_structure": "a calculated one from the Alexandria database"}, "ground_state": {"method": "r²SCAN+rVV10", "program": "dft", "energy_above_hull_meV_per_atom": 17, "magnetic_order": "none"}, "notes_on_the_results": {"notes": ["By Löwdin's projections, Bi's p orbital along the axis of Vzz holds 1.33 electrons, and the two across it 1.32 each on average. These counts move charge from anions to cations, so they compare only between sites with like neighbours, and to about 0.03 electron. In our tests an imbalance of under 0.2 electron followed the gradient poorly.", "At Y1, Y2, Ge, Te1 and Te2, a coarser mesh of k-points may change the gradient by up to a quarter, or by 0.04 × 10²¹ V/m² where it is small."]}, "run_times": {"this_property": ["r²SCAN+rVV10 single point with electric field gradients, 2 runs (8 atoms, 800 eV cutoff): 56 s (864 k-points) and 84 s (1,760 k-points) on 16 vCPUs (AMD EPYC).", "r²SCAN+rVV10 single point (8 atoms, 384 k-points): 15 s on 16 vCPUs (AMD EPYC).", "Together these used 41 vCPU-minutes."]}}